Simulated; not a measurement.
{"formula": "ScZr5Ru4", "space_group": "P4/mmm", "property": "relaxed structure and formation energy", "method": {"name": "r²SCAN", "program": "dft", "known_error": "On alloys and other crystals with few anions or none in our tests, it missed measured formation enthalpies by 0.05 eV per atom and volumes by 1.5% on average. Its competing phases and elements may have used any of our builds. Put on one zero, their energies agreed within 0.13 meV per atom in nine of ten, but about one magnetic run in fifty ended in another state."}, "notes": ["A learned potential took the relaxation's first steps, and DFT finished it. No distortion of lower symmetry was looked for, except any that an order of spins or orbitals brings, so the crystal may be unstable against one.", "The hull is built from a list of measured and predicted phases of these elements, in the same method. Most of those were relaxed by a learned potential and then loosely by DFT, which in a few left the potential's cell as it was.", "In our tests the cohesive energies of 22 transition metals missed by 0.4 eV per atom on average, and a compound carries its elements' errors in proportion.", "The states at the Fermi level are averaged over about 0.1 eV.", "A label such as Zr1 counts that element's sites, in the structure's order.", "The formation energy is relative to hcp Sc (ferromagnetic in r²SCAN, unlike the real metal; the moments lower that metal by about 40 meV per Sc atom), ω-Zr (lower in r²SCAN than its usual form) and hcp Ru.", "Our list of phases has no other structure of this formula, so none was compared.", "r²SCAN can give a metal moments that are too large, or that the real one lacks, and can choose the wrong order."], "caution": "Some of these results are doubtful; see the notes after them.", "values": {"formation_energy_eV_per_atom": -0.539, "energy_above_hull_meV_per_atom": 54, "cohesive_energy_eV_per_atom": 6.31, "band_gap_eV": 0.0, "states_at_fermi_level_per_eV_per_atom": 0.45, "unenhanced_sommerfeld_coefficient_mJ_per_K2_per_mol_of_atoms": 1.06, "density_g_per_cm3": 8.06, "volume_Å3_per_atom": 18.65, "magnetic_order": "ferromagnetic", "kind_of_order_is_decided_in_this_method": false, "net_moment_μB_per_formula_unit": 2.58, "dimensions_of_bonding": 3, "is_polar": false, "nearest_neighbours_Å": {"Zr–Ru": 2.82, "Sc–Zr": 3.22}, "neighbours": {"Sc": "8 Zr at 3.22 Å and 4 Sc at 3.26 Å [cuboctahedron]", "Zr1": "8 Ru at 2.83 Å and 6 Zr at 3.26 Å", "Zr2": "4 Ru at 2.82 Å, 4 Sc at 3.22 Å and 5 Zr (1 at 3.25 and 4 at 3.26 Å)", "Zr3": "8 Ru (4 at 2.82 and 4 at 2.83 Å) and 6 Zr (1 at 3.25 and 5 at 3.26 Å)", "Ru1": "8 Zr (4 at 2.82 and 4 at 2.83 Å) and 5 Ru (4 at 3.26 and 1 at 3.27 Å)", "Ru2": "8 Zr (4 at 2.82 and 4 at 2.83 Å) and 6 Ru (4 at 3.26 and 2 at 3.27 Å)"}, "shortest_distances_of_other_pairs_Å": {"Sc–Ru": 3.87}, "lowest_mixture_of_other_formulas": [{"formula": "ScZr5Ru6", "space_group": "Cmmm", "share_of_atoms": 0.787, "formation_energy_eV_per_atom": -0.735, "structure_is_from": "Alexandria"}, {"formula": "ScZr8", "space_group": "P6/mmm", "share_of_atoms": 0.194, "formation_energy_eV_per_atom": -0.02, "structure_is_by_analogy": true}, {"formula": "Sc2Ru", "space_group": "I4/mmm", "share_of_atoms": 0.019, "formation_energy_eV_per_atom": -0.506, "structure_is_from": "OQMD"}], "energy_above_that_mixture_meV_per_atom": 54}, "structure": {"cell": {"a": 3.261, "c": 17.533}, "sites": [["Sc", "1a", 0, 0, 0], ["Zr", "1d", 0.5, 0.5, 0.5], ["Zr", "2h", 0.5, 0.5, 0.1284], ["Zr", "2h", 0.5, 0.5, 0.3138], ["Ru", "2g", 0, 0, 0.2206], ["Ru", "2g", 0, 0, 0.4068]], "relaxed_in": "r²SCAN", "before_relaxation": {"source": "a calculated one from the Alexandria database", "space_group": "P4/mmm", "cell": {"a": 3.28, "c": 17.358}, "sites": [["Sc", "1a", 0, 0, 0], ["Zr", "1d", 0.5, 0.5, 0.5], ["Zr", "2h", 0.5, 0.5, 0.1228], ["Zr", "2h", 0.5, 0.5, 0.3107], ["Ru", "2g", 0, 0, 0.2164], ["Ru", "2g", 0, 0, 0.4055]]}}, "notes_on_the_results": {"notes": ["Another state ties with parallel spins, which are shown by convention.", "The magnetic order is undecided, since the lowest states are too close to rank with confidence."]}, "run_times": {"relaxation_and_ground_state": ["The learned potential PET-MAD, first guess at the structure, which DFT may not use (10 atoms): 14 s on 4 vCPUs (AMD EPYC).", "r²SCAN single point, 5 runs (10 atoms): from 10 s (288 k-points, light settings) to 37 s (288 k-points, spin-polarised, light settings) on 4 vCPUs (AMD EPYC), summing to 1.8 min.", "r²SCAN single point, 12 runs (spin-polarised): from 14 s to 60 s (both of those: 20 atoms, 144 k-points, light settings) on 16 vCPUs, summing to 7.1 min.", "r²SCAN relaxation (10 atoms, 256 k-points, spin-polarised, 5 steps): 16 s on 16 vCPUs (AMD EPYC).", "r²SCAN single point (40 atoms, 72 k-points, spin-polarised, light settings): 11 min on 16 vCPUs (AMD EPYC).", "r²SCAN single point with band energies (10 atoms, 484 k-points, bands at 141 k-points, spin-polarised): 21 s on 16 vCPUs (AMD EPYC).", "Together these used 5.1 vCPU-hours."]}}